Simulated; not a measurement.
{"formula": "La2RuZn2", "space_group": "C2/m", "property": "Mössbauer parameters", "of": {"nucleus": "99Ru"}, "method": {"name": "r²SCAN", "program": "dft", "known_error": "In our tests its isomer shifts missed 11 measured ones by 0.06 mm/s on average, of a range of 1.9."}, "notes": ["The parameters are for atoms at rest. Velocities are for the γ ray of 89.4 keV. The coupling is eQVzz, for the excited level's tabulated quadrupole moment Q of +231 mb (Stone, IAEA, INDC(NDS)-0833, 2021).", "The isomer shift is against Ru metal, from the density at the nucleus by a straight line that is fitted to the measured shifts of 11 sites. Four of those are complex ions, which we calculated in salts of our own choice. We haven't compared this nucleus's calculated couplings with measured ones."], "values": {"sites": {"Ru": {"isomer_shift_mm_per_s": 0.05, "quadrupole_coupling_mm_per_s": -1.02, "Vzz_1e21_V_per_m2": -13.1, "asymmetry": 0.44, "Vzz_axis": "towards a neighbouring Zn"}}}, "structure": {"cell": {"a": 11.505, "b": 3.922, "c": 12.166, "beta": 117.73}, "sites": [["La", "4i", 0.0817, 0, 0.3587], ["La", "4i", 0.2146, 0, 0.1236], ["Ru", "4i", 0.2754, 0, 0.7], ["Zn", "4i", 0.3825, 0, 0.4124], ["Zn", "4i", 0.4935, 0, 0.1114]], "relaxed_in": "r²SCAN", "starting_structure": "a calculated one from the Alexandria database"}, "ground_state": {"method": "r²SCAN", "program": "dft", "energy_above_hull_meV_per_atom": 48, "magnetic_order": "none"}, "notes_on_the_results": {"notes": ["By Löwdin's projections, Ru's d orbitals hold 7.71 electrons, and dxy + dx²−y² − (dxz + dyz)/2 − dz² is +0.05, with z along the axis of Vzz. These counts move charge from anions to cations, so they compare only between sites with like neighbours, and to about 0.03 electron. A positive imbalance makes Vzz more positive, but uneven p orbitals, which aren't counted, often outweigh it."]}, "run_times": {"this_property": ["r²SCAN single point with electric field gradients, 2 runs (10 atoms): 28 s (960 k-points) and 52 s (1,800 k-points) on 16 vCPUs (AMD EPYC).", "r²SCAN single point (10 atoms, 432 k-points): 22 s on 16 vCPUs (AMD EPYC).", "Together these used 27 vCPU-minutes."]}}